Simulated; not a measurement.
{"formula": "VSb2", "space_group": "I4/mcm", "property": "magnetic moments under pressure", "method": {"name": "r²SCAN, from cells of slightly less and more volume with the shape and atoms relaxed, at 0 K", "program": "dft", "known_error": "In our tests of r²SCAN on three strongly magnetic metals, the net moment's fall with pressure was within 12% of the measured one in two of them, but three times too small in YFe₂, and in 29 crystals whose d ln m/d ln V was 1 or more, another meta-GGA found no magnetic order in half, and typically differed by a factor of two in the rest."}, "notes": ["r²SCAN can give V, Cr or Mn moments that are too large, or that the real metal lacks, and may then make it far too soft. In one test, on ten metals in which a third or more of the atoms were of those elements and had at least 1 μB, three bulk moduli were 24 to 43% below the measured ones, and the rest within 18%.", "The values leave out spin–orbit coupling.", "The remaining notes are on the crystal's structure and ground state.", "A real form can lie above another if it is made at high pressure or temperature. DFT can also misrank two forms, as r²SCAN puts rutile above anatase, and hcp Co above bcc.", "r²SCAN can give a metal moments that are too large, or that the real one lacks, and can choose the wrong order.", "r²SCAN's large moments on V made several metals' volumes over 5% too large in our tests."], "caution": "The crystal's structure or ground state is in some doubt; see the notes after the results.", "structure": {"cell": {"a": 6.542, "c": 5.999}, "sites": [["V", "4a", 0, 0, 0.25], ["Sb", "8h", 0.1546, 0.6546, 0]], "relaxed_in": "r²SCAN", "starting_structure": "a measured one from the Crystallography Open Database"}, "values": {"log_moment_slope_with_log_volume": 2.1, "hydrostatic_bulk_modulus_GPa": 69.4}, "ground_state": {"method": "r²SCAN", "program": "dft", "energy_above_hull_meV_per_atom": 105, "magnetic_order": "antiferromagnetic"}, "notes_on_the_results": {"notes": ["With 2% less and more volume (steps of 0.02 in ln V), and the shape and atoms relaxed, in the same magnetic order, the pressure changes by +1.45 and −1.33 GPa, which is a bulk modulus of 69.4 GPa. Each 1% of volume changes a by 0.22% and c by 0.55%.", "The integral of the spin density's size, which is 0.91 μB per atom, changes by −4.42% when squeezed and by +3.99% when stretched, so d ln m/d ln V is 2.10.", "The remaining notes are on the crystal's structure and ground state.", "Its volume ends 6% larger and its cell's c ends 6% longer than in the measured structure from which it began, which is beyond the usual error.", "Another structure of this formula, one built by analogy with a form of CrSb₂, in space group Pnnm, lies 50 meV per atom below the crystal."]}, "run_times": {"this_property": ["r²SCAN relaxation in a fixed cell, 7 runs (12 atoms, 360 k-points, spin-polarised): from 11 s (1 step) to 31 s (3 steps) on 16 vCPUs, summing to 1.9 min."]}}